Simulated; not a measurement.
{"formula": "SrNiCuAl5", "space_group": "Imm2", "property": "Bader charges", "method": {"name": "r²SCAN, with Bader's analysis of the density", "program": "our DFT code", "known_error": "In our tests on over 100 crystals, our DFT code's and VASP's mean charges of an element differed by 0.01 e in the median, and by about 0.3 e at most, in perchlorates, where our DFT code's match a calculation with all the electrons."}, "notes": ["Sites are numbered by element in the order of the structure's list, and are given only where an element's atoms differ by 0.05 e or more.", "A Bader charge is not an oxidation state: in a salt it's usually smaller, and in an alloy it also counts how the atoms share the space.", "Our own script averages the atoms' charges, and gives any maximum of the density on a bond between two like atoms of a non-metal or metalloid to those atoms.", "Electrons between the atoms, as in an electride, count as an atom's unless the density has a maximum there."], "values": {"mean_charges_e": {"Sr": 1.33, "Ni": -3.5, "Cu": -2.9, "Al": 1.01}, "charges_of_unlike_sites_e": {"Al1": 1.16, "Al2": 1.07, "Al3": 0.88}, "mean_basin_volumes_Å3": {"Sr": 18.6, "Ni": 29.7, "Cu": 27.9, "Al": 12.9}}, "structure": {"cell": {"a": 4.007, "b": 7.172, "c": 9.779}, "sites": [["Sr", "2a", 0, 0, 0], ["Ni", "2b", 0, 0.5, 0.2339], ["Cu", "2b", 0, 0.5, 0.7596], ["Al", "2b", 0, 0.5, 1.0007], ["Al", "4d", 0, 0.1826, 0.6609], ["Al", "4d", 0, 0.1915, 0.3406]], "relaxed_in": "r²SCAN", "starting_structure": "a calculated one from the Open Quantum Materials Database"}, "ground_state": {"method": "r²SCAN", "program": "our DFT code", "energy_above_hull_meV_per_atom": 0, "magnetic_order": "none"}, "run_times": {"this_property": ["Our DFT code, r²SCAN single point with Bader charges (8 atoms, 640 k-points): 40 s on 4 vCPUs (AMD EPYC)."]}}